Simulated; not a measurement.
{"formula": "In2AlSb3", "space_group": "I-4m2", "property": "Mössbauer parameters", "of": {"nucleus": "121Sb"}, "method": {"name": "r²SCAN+rVV10", "program": "dft", "known_error": "In our tests its isomer shifts missed 16 measured ones by 0.5 mm/s on average, and its quadrupole couplings missed 83 measured ones of various elements, three of them Sb's, by 10% in the median."}, "notes": ["The parameters are for atoms at rest. Velocities are for the γ ray of 37.13 keV. The coupling is eQVzz, for the ground level's tabulated quadrupole moment Q of −543 mb (Stone, IAEA, INDC(NDS)-0833, 2021). A site's number counts its element's sites in the structure's order.", "The isomer shift is against InSb, from the density at the nucleus by a straight line that is fitted to the measured shifts of 16 sites. In our tests that line put InSb itself at +0.47 mm/s, and not at zero. How well it ranks similar crystals hasn't been tested.", "Spin–orbit coupling is left out, which can move the gradients at and beside In and Sb. In our tests it moved some heavy elements' by next to nothing, and Bi's in Bi₂Se₃ by over half.", "Where the asymmetry is near 1, the signs and Vzz's axis say little.", "The remaining notes are on the crystal's structure and ground state.", "Without spin–orbit coupling, a narrow gap in r²SCAN+rVV10 of a compound of Sb, Te, Hg or Tl can be too wide as well as too narrow.", "With spin–orbit coupling a gap in r²SCAN+rVV10 is usually too narrow, so it needn't be nearer the real one than the gap without."], "structure": {"cell": {"a": 4.519, "c": 19.214}, "sites": [["In", "4e", 0, 0, 0.3365], ["Al", "2a", 0, 0, 0], ["Sb", "2c", 0, 0.5, 0.25], ["Sb", "4f", 0, 0.5, 0.5762]], "relaxed_in": "r²SCAN+rVV10", "starting_structure": "a calculated one, made by putting other elements into a structure from the Materials Project or the Crystallography Open Database and relaxing it with the learned potential PET-OMat"}, "values": {"sites": {"Sb1": {"isomer_shift_mm_per_s": 0.6, "quadrupole_coupling_mm_per_s": -0.56, "Vzz_1e21_V_per_m2": 1.28, "asymmetry": 0, "Vzz_axis": "along c"}, "Sb2": {"isomer_shift_mm_per_s": 0.92, "quadrupole_coupling_mm_per_s": -1.16, "Vzz_1e21_V_per_m2": 2.64, "asymmetry": 0.9, "Vzz_axis": "at right angles to c"}}, "mean_isomer_shift_mm_per_s": 0.81}, "ground_state": {"method": "r²SCAN+rVV10", "program": "dft", "energy_above_hull_meV_per_atom": 8, "magnetic_order": "none"}, "notes_on_the_results": {"notes": ["By Löwdin's projections, Sb1's valence shell holds 1.46 s and 3.52 p electrons, of which the p orbital along the axis of Vzz holds 1.17 electrons, and the two across it 1.18 each on average; Sb2's valence shell holds 1.45 s and 3.57 p electrons, of which the p orbital along the axis of Vzz holds 1.19 electrons, and the two across it 1.19 each on average. These counts move charge from anions to cations, so they compare only between sites with like neighbours, and to about 0.03 electron. In our tests an imbalance of under 0.2 electron followed the gradient poorly. In a few test crystals an s electron was worth about −19 mm/s of shift, and a p electron +1."]}, "run_times": {"this_property": ["r²SCAN+rVV10 single point with electric field gradients (6 atoms, 243 k-points): 13 s on 4 vCPUs (AMD EPYC).", "r²SCAN+rVV10 single point (6 atoms, 243 k-points): 16 s on 4 vCPUs (AMD EPYC).", "Together these used 1.9 vCPU-minutes."]}}